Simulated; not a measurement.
{"formula": "Eu3Ga2", "space_group": "C2/c", "property": "Mössbauer parameters", "of": {"nucleus": "151Eu"}, "method": {"name": "r²SCAN", "program": "dft", "known_error": "In our tests its isomer shifts missed 26 measured ones by 1.3 mm/s on average, of a range of 14."}, "notes": ["The parameters are for atoms at rest. Velocities are for the γ ray of 21.54 keV. The coupling is eQVzz, for the ground level's tabulated quadrupole moment Q of +903 mb (Stone, IAEA, INDC(NDS)-0833, 2021). A site's number counts its element's sites in the structure's order.", "The isomer shift is against EuF₃, from the density at the nucleus by a straight line that is fitted to the measured shifts of 26 sites. It spreads the shifts of Eu(II) about half as widely again as they are measured. For Eu(III) it has held only in oxides and a fluoride. Beside Cl and Br, r²SCAN left that ion partly divalent, and its shift 4 mm/s too low. We haven't compared this nucleus's calculated couplings with measured ones.", "Spin–orbit coupling is left out, which can move the gradients at and beside Eu. In our tests it moved some heavy elements' by next to nothing, and Bi's in Bi₂Se₃ by over half.", "The gradients are those of the magnetic state, whose order, uneven filling of the orbitals or slight distortion can give a site a gradient or an asymmetry that the structure's symmetry forbids.", "In a metal, Eu that is really trivalent or of intermediate valence can come out too nearly divalent, with a shift that is several mm/s too low.", "Where the asymmetry is near 1, the signs and Vzz's axis say little.", "A range runs over a site's atoms, which the magnetic state makes differ.", "The remaining notes are on the crystal's structure and ground state.", "r²SCAN puts Eu's filled 4f levels too high, which narrows the gap of a compound of divalent Eu or closes it, and its volume can be 5% too small.", "r²SCAN can choose the wrong magnetic order in a metal."], "caution": "The crystal's structure or ground state is in some doubt; see the notes after the results.", "structure": {"cell": {"a": 8.487, "b": 8.438, "c": 8.414, "beta": 109.12}, "sites": [["Eu", "4e", 0, 0.1713, 0.25], ["Eu", "8f", 0.1981, 0.4619, 0.9656], ["Ga", "8f", 0.0944, 0.2062, 0.6607]], "relaxed_in": "r²SCAN", "starting_structure": "a measured one from the Crystallography Open Database"}, "values": {"sites": {"Eu1": {"isomer_shift_mm_per_s": -7.1, "quadrupole_coupling_mm_per_s": -14.82, "Vzz_1e21_V_per_m2": -11.8, "asymmetry": 0.29, "Vzz_axis": "at 29° to its shortest bond (to Ga)"}, "Eu2": {"isomer_shift_mm_per_s": -6.8, "quadrupole_coupling_mm_per_s": 10.87, "Vzz_1e21_V_per_m2": 8.65, "asymmetry": {"from": 0.7, "to": 0.95}}}, "mean_isomer_shift_mm_per_s": -6.9}, "ground_state": {"method": "r²SCAN", "program": "dft", "energy_above_hull_meV_per_atom": 0, "magnetic_order": "antiferromagnetic"}, "notes_on_the_results": {"notes": ["No hyperfine field is given, since in our tests at Eu and Gd its contact part was 3 to 8 times the whole measured field.", "The remaining notes are on the crystal's structure and ground state.", "Its volume ends 6% smaller than in the measured structure from which it began, which is beyond the usual error.", "Learned potentials relaxed some other structures of this formula and put them higher, and DFT didn't calculate them, so one may still be lower.", "In its magnetic order, a distortion strains the crystal by up to 0.5% and shifts atoms by up to 0.02 Å, which is averaged out in the structure that is given."]}, "run_times": {"this_property": ["r²SCAN single point with electric field gradients (20 atoms, 378 k-points, spin-polarised): 3.0 min on 32 vCPUs (AMD EPYC).", "r²SCAN single point with electric field gradients (20 atoms, 168 k-points, spin-polarised): 2.1 min on 16 vCPUs (AMD EPYC).", "Together these used 2.2 vCPU-hours."]}}